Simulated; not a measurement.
{"formula": "Rb2TlPuCl6", "space_group": "P2_1/c", "property": "refractive index and optical absorption", "method": {"name": "r²SCAN+rVV10 by independent particles, moved to HSE06's gap, without excitons, local fields, phonons or spin–orbit coupling", "program": "dft", "known_error": "We have no test on magnets, and in our tests on 54 other crystals with direct gaps over 1.2 eV, it missed the refractive index measured below the gap by 3% on average."}, "notes": ["Spin–orbit coupling, which is left out, splits a partly filled f shell, and may change the gap and this spectrum markedly.", "The onsets share the error of HSE06's gap. We have no test on such magnets, and in our tests on four magnetic dioxides of actinides HSE06 missed the measured gap by 0.3 eV on average.", "The remaining notes are on the crystal's structure and ground state.", "A partly filled 5f shell has several states in r²SCAN, and a calculation can end in one that is up to 0.1 eV per atom above the lowest, with another gap and another ranking of the magnetic orders.", "r²SCAN puts the filled 5f levels of plutonium too high and the empty ones too low, so the real gap may be much wider than r²SCAN's, as it was by 1.5 to 2 eV in our tests of three dioxides.", "With spin–orbit coupling a gap in r²SCAN+rVV10 is usually too narrow, so it needn't be nearer the real one than the gap without.", "r²SCAN+rVV10 can choose the wrong magnetic order, or give one to a crystal that really has none."], "caution": "Some of these results are doubtful; see the notes after them.", "structure": {"cell": {"a": 7.454, "b": 8.258, "c": 12.727, "beta": 122.38}, "sites": [["Rb", "4e", 0.2083, 0.0861, 0.7463], ["Tl", "2a", 0, 0, 0], ["Pu", "2d", 0.5, 0, 0.5], ["Cl", "4e", 0.1506, 0.1697, 0.4498], ["Cl", "4e", 0.2701, 0.7176, 0.4306], ["Cl", "4e", 0.3969, 0.0533, 0.2644]], "relaxed_in": "r²SCAN+rVV10", "starting_structure": "a calculated one from the Alexandria database"}, "values": {"refractive_index_at_long_wavelengths": 1.66, "electronic_permittivity": 2.76, "refractive_index_at_589_nm": 1.68, "birefringence_at_long_wavelengths": 0.009, "birefringence_at_589_nm": 0.009, "abbe_number": 46, "onset_of_direct_absorption_at_1_per_μm_eV": 4.26, "onset_above_band_gap_eV": 0.71, "onset_of_direct_absorption_at_10_per_μm_eV": 6.11, "direct_absorption_at_589_nm_per_μm": 0, "efficiency_of_an_ideal_solar_cell_0.5_μm_thick_by_direct_absorption_percent": 0.1}, "ground_state": {"method": "r²SCAN+rVV10", "program": "dft", "energy_above_hull_meV_per_atom": 46, "magnetic_order": "ferromagnetic", "kind_of_order_is_decided_in_this_method": false}, "notes_on_the_results": {"notes": ["Every transition is moved up by 2.49 eV, which makes the least direct gap 3.62 eV, as in HSE06. The band gap in HSE06 is 3.55 eV, and without phonons nothing is absorbed between the two.", "The transition across r²SCAN+rVV10's least direct gap, at Γ, is forbidden or nearly so: its Kane energy 2|p|²/m is under 0.01 eV. No transition at that point up to 3.0 eV higher has a mean Kane energy of 1 eV.", "Direct absorption that is under 1 per μm, but can still matter in a thick piece, begins at the least direct gap of 3.62 eV.", "Some polarisation reaches 1 per μm at 3.92 eV, and each has done so by 4.27 eV. But they don't all reach it at once until 5.59 eV.", "Up to 11 eV, the mean ε₂, smoothed by 0.1 eV, has peaks of 1.3 at 6.5 eV, 2.4 at 8.1 eV and 4.3 at 9.1 eV.", "The shift exceeds the gap that it corrects, so the strength of the absorption near the edge is uncertain. Where that absorption is strong, the index is uncertain too, even at long wavelengths. In a magnet one shift for all transitions is crude, and those within an ion's own shell, which colour many such crystals, are missing. With Tl and Pu, spin–orbit coupling could lower the edge by anything from almost nothing to about 1.2 eV, and no value from this spectrum is corrected for that. If p, d or f levels of Tl and Pu form a band edge, spin–orbit coupling mixes them, which can brighten a weak or forbidden transition, though not one that parity forbids, and can shrink the spread between polarisations. r²SCAN+rVV10 misplaces the f levels of Pu, so the transitions from or to them are unreliable.", "The remaining notes are on the crystal's structure and ground state.", "The ground state's moments on plutonium are the spins alone, without the orbital moments that spin–orbit coupling brings. The real moments on plutonium, and their order, may be quite different, or they may vanish.", "The magnetic order is undecided, since the lowest states are too close to rank with confidence. The spins lie 7.4 Å or more apart and hardly couple, so they would be paramagnetic at all but the lowest temperatures."]}, "run_times": {"this_property": ["HSE06 single point with band energies, 2 runs (20 atoms, 12 k-points, bands at 7 k-points, spin-polarised): 6.8 to 9.2 min each on 32 vCPUs.", "PBEsol+U single point, 2 runs (20 atoms, 4 k-points, spin-polarised): 10 to 47 s each on 4 vCPUs.", "PBEsol+U search for the lowest filling of the orbitals (20 atoms, 4 k-points, spin-polarised, light settings): 1.9 min on 4 vCPUs (Intel Xeon).", "r²SCAN+rVV10 single point with independent-particle optics, 2 runs (20 atoms, 60 k-points, spin-polarised): 3.3 min (1 k-point for the optics, 57 empty bands) and 17 min (138 empty bands, k·p interpolation between the k-points) on 16 vCPUs.", "Together these used 14 vCPU-hours."]}}